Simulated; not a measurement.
{"formula": "Mg2ZnAsN", "space_group": "P4/mmm", "property": "elastic stiffness", "method": {"name": "r²SCAN, from the stresses under strains of about 1% with the atoms relaxed, at 0 K", "program": "dft", "known_error": "In our tests of r²SCAN on semiconductors and insulators without moments, the bulk modulus was typically 6% from the measured one (167 crystals), and the shear modulus 4%, mostly too high (57). The strained cells have tetrahedra with Blöchl's correction."}, "notes": ["The constants are the independent ones, in Voigt's notation, with x along a and y in the plane of a and b.", "The first three moduli are a polycrystal's, as Hill's means of Reuss's and Voigt's bounds, and they give the sound speeds and the Debye temperature. The hydrostatic bulk modulus is a single crystal's, in the limit of zero pressure. The minimum conductivity is Cahill's estimate of what vibrations alone would carry in the same solid fully disordered, at high temperature, and isn't the crystal's.", "An elastically stable crystal can still have unstable vibrations."], "caution": "The crystal's structure or ground state is in some doubt; see the notes after the results.", "values": {"bulk_modulus_GPa": 102, "shear_modulus_GPa": 67.7, "young_modulus_GPa": 166, "poisson_ratio": 0.23, "elastically_stable": true, "elastic_constants_GPa": {"C11": 176, "C12": 50.5, "C13": 68.5, "C33": 196, "C44": 71.7, "C66": 76.9}, "density_g_per_cm3": 4.65, "hydrostatic_bulk_modulus_GPa": 102, "bulk_modulus_bounds_GPa": [102, 103], "shear_modulus_bounds_GPa": [67.3, 68.2], "universal_anisotropy_index": 0.08, "bulk_over_shear_modulus": 1.51, "young_moduli_along_x_y_z_GPa": [148, 148, 155], "linear_compressibilities_along_x_y_z_per_TPa": [3.64, 3.64, 2.55], "longitudinal_sound_speed_km_per_s": 6.43, "transverse_sound_speed_km_per_s": 3.82, "mean_sound_speed_km_per_s": 4.23, "debye_temperature_K": 516, "minimum_lattice_thermal_conductivity_W_per_m_K": 1.3}, "structure": {"cell": {"a": 4.254, "c": 4.004}, "sites": [["Mg", "2e", 0, 0.5, 0.5], ["Zn", "1a", 0, 0, 0], ["As", "1c", 0.5, 0.5, 0], ["N", "1b", 0, 0, 0.5]], "relaxed_in": "r²SCAN", "starting_structure": "a calculated one from the Alexandria database"}, "ground_state": {"method": "r²SCAN", "program": "dft", "energy_above_hull_meV_per_atom": 89, "magnetic_order": "none"}, "notes_on_the_results": {"notes": ["The remaining notes are on the crystal's structure and ground state.", "In r²SCAN, a gap as narrow as this crystal's is often half the real one, or less."]}, "run_times": {"this_property": ["r²SCAN relaxation in a fixed cell for the elastic constants, 4 runs (5 atoms, 4,352 k-points, 1 step): 8 to 15 s each on 16 vCPUs (AMD EPYC), summing to 48 s."]}}